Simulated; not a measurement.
{"formula": "GeMoTe6", "space_group": "C2/m", "property": "electric field gradients and quadrupole couplings", "method": {"name": "r²SCAN+rVV10", "program": "dft", "known_error": "In our tests on 74 crystals, none a known magnet or with a U, 83 quadrupole couplings lay typically 10% from the measured ones, but small ones can be far off, and in four salts with nearly degenerate d orbitals Fe's Mössbauer splittings were mostly 1.6 to 3 times too large."}, "notes": ["The gradients are for atoms at rest. Vzz is the tensor's principal value of largest size. A coupling is the size of eQVzz/h, for the isotope's tabulated quadrupole moment Q (Stone, IAEA, INDC(NDS)-0833, 2021). A site's number counts its element's sites in the structure's order.", "Spin–orbit coupling is left out, which can move the gradients at and beside Te. In our tests it moved some heavy elements' by next to nothing, and Bi's in Bi₂Se₃ by over half.", "The gradients are those of the magnetic state, whose order, uneven filling of the orbitals or slight distortion can give a site a gradient or an asymmetry that the structure's symmetry forbids. Where it makes a site's atoms differ, the largest is given. An NQR line leaves out the hyperfine field of that order, which would split it.", "The remaining notes are on the crystal's structure and ground state.", "r²SCAN+rVV10 can give a metal moments that are too large, or that the real one lacks, and can choose the wrong order."], "caution": "The crystal's structure or ground state is in some doubt; see the notes after the results.", "structure": {"cell": {"a": 13.926, "b": 3.925, "c": 17.656, "beta": 107.09}, "sites": [["Ge", "4i", 0.2197, 0, 0.4072], ["Mo", "4i", 0.2265, 0, 0.2594], ["Te", "4i", 0.0772, 0, 0.1119], ["Te", "4i", 0.1323, 0, 0.6507], ["Te", "4i", 0.188, 0, 0.8198], ["Te", "4i", 0.3321, 0, 0.9814], ["Te", "4i", 0.3822, 0, 0.5433], ["Te", "4i", 0.4188, 0, 0.7438]], "relaxed_in": "r²SCAN+rVV10", "starting_structure": "a calculated one from the Open Quantum Materials Database"}, "values": {"sites": {"Ge": {"Vzz_1e21_V_per_m2": -11.6, "asymmetry": 0.12, "Vzz_axis": "along c (towards a neighbouring Mo)", "isotope": "73Ge", "quadrupole_coupling_size_MHz": 54.8, "highest_NQR_line_MHz": 9.12}, "Mo": {"Vzz_1e21_V_per_m2": -2.2, "asymmetry": 0.0, "isotope": "95Mo", "quadrupole_coupling_size_MHz": 1.17, "highest_NQR_line_MHz": 0.352}, "Te1": {"Vzz_1e21_V_per_m2": -29.6, "asymmetry": 0.65}, "Te2": {"Vzz_1e21_V_per_m2": -14.3, "asymmetry": 0.17}, "Te3": {"Vzz_1e21_V_per_m2": 55.0, "asymmetry": 0.25}, "Te4": {"Vzz_1e21_V_per_m2": 23.0, "asymmetry": 0.68}, "Te5": {"Vzz_1e21_V_per_m2": 12.5, "asymmetry": 0.69}, "Te6": {"Vzz_1e21_V_per_m2": -20.0, "asymmetry": 0.43}}}, "ground_state": {"method": "r²SCAN+rVV10", "program": "dft", "energy_above_hull_meV_per_atom": 67, "magnetic_order": "ferromagnetic", "kind_of_order_is_decided_in_this_method": false}, "notes_on_the_results": {"notes": ["By Löwdin's projections, Ge's p orbital along the axis of Vzz holds 0.93 electrons, and the two across it 0.75 each on average. These counts move charge from anions to cations, so they compare only between sites with like neighbours, and to about 0.03 electron. In our tests an imbalance of under 0.2 electron followed the gradient poorly.", "At Mo, Te1, Te2, Te3, Te4, Te5 and Te6, a coarser mesh of k-points may change the gradient by up to a quarter, or by 0.04 × 10²¹ V/m² where it is small.", "The remaining notes are on the crystal's structure and ground state.", "The magnetic order is undecided, since the lowest states are too close to rank with confidence."]}, "run_times": {"this_property": ["r²SCAN+rVV10 single point with electric field gradients, 2 runs (16 atoms, spin-polarised): 87 s (216 k-points) and 2.4 min (441 k-points) on 16 vCPUs (AMD EPYC).", "r²SCAN+rVV10 single point (16 atoms, 216 k-points, spin-polarised): 2.9 min on 16 vCPUs (Intel Xeon).", "Together these used 1.8 vCPU-hours."]}}